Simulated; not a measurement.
{"formula": "AuAl5S8", "space_group": "F-43m", "property": "band gap under pressure", "method": {"name": "r²SCAN, from cells of slightly less and more volume with the shape and atoms relaxed, at 0 K", "program": "dft", "known_error": "In our tests of r²SCAN on nine mostly stiff crystals without moments, the gap's dE/d ln V was on average 1.0 eV from the measured one and its dE/dP 7 meV per GPa, though a soft crystal's error per GPa can be many times that."}, "notes": ["The slopes leave out spin–orbit coupling, which can change them.", "The remaining notes are on the crystal's structure and ground state.", "The gap in r²SCAN is typically 20 to 30% too narrow, by our tests."], "caution": "Some of these results are doubtful; see the notes after them.", "values": {"gap_slope_with_pressure_meV_per_GPa": null, "gap_slope_with_log_volume_eV": null, "least_direct_gap_slope_with_log_volume_eV": null, "hydrostatic_bulk_modulus_GPa": 96.5}, "structure": {"cell": {"a": 10.101}, "sites": [["Au", "4a", 0, 0, 0], ["Al", "4c", 0.25, 0.25, 0.25], ["Al", "16e", 0.6311, 0.6311, 0.6311], ["S", "16e", 0.3832, 0.3832, 0.3832], ["S", "16e", 0.8633, 0.8633, 0.8633]], "relaxed_in": "r²SCAN", "starting_structure": "a guess, made by putting other elements into another crystal's structure, and relaxing or resizing it with learned potentials"}, "ground_state": {"method": "r²SCAN", "program": "dft", "energy_above_hull_meV_per_atom": 51, "band_gap_eV": 1.64, "band_gap_with_spin_orbit_eV": 1.59, "magnetic_order": "none"}, "notes_on_the_results": {"notes": ["With 2% less and more volume (steps of 0.02 in ln V), and the shape and atoms relaxed, the pressure changes by +2.02 and −1.84 GPa, which is a bulk modulus of 96.5 GPa.", "The r²SCAN gap changes by +48 meV when squeezed and by −57 meV when stretched. Those make no single slope. The squeezed side alone gives a dE/d ln V of −2.41 eV and the stretched side −2.86, and neither counts as a result.", "The least direct gap changes by +57 meV when squeezed and by −66 meV when stretched. Those make no single slope. The squeezed side alone gives a dE/d ln V of −2.87 eV and the stretched side −3.31, and neither counts as a result."]}, "run_times": {"this_property": ["r²SCAN relaxation in a fixed cell, 3 runs (14 atoms, 6×6×6 k-mesh, 3 steps): 9 to 10 s each on 16 vCPUs (AMD EPYC), summing to 29 s.", "r²SCAN single point with band energies, 3 runs (14 atoms, 4×4×4 k-mesh, bands at 10 k-points): 7 to 8 s each on 4 vCPUs (AMD EPYC), summing to 22 s.", "Together these used 9.2 vCPU-minutes."]}}